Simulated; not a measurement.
{"formula": "RbTl2UI6", "space_group": "R3", "property": "magnetic ordering temperature, exchange couplings and magnons", "method": {"name": "r²SCAN+U (U = 1 eV on uranium) fit to collinear orders' energies, with a classical Monte Carlo", "program": "The DFT code and UppASD 6.0.2", "known_error": "Our tests had too few crystals with such spins to give its error."}, "notes": ["These values belong to the calculated collinear order, which may well not be the real one, and another order would have others.", "The couplings are from the energies of collinear orders, with the relaxed crystal held. 10 runs were made, in cells of up to 40 atoms. The k-meshes have 6 to 16 points.", "The Curie–Weiss temperature is much rougher than an ordering temperature, and can have the wrong sign where couplings compete.", "With the same couplings, quantum spins S would have mean-field and Curie–Weiss temperatures (S + 1)/S times as large as these classical ones.", "With a U the couplings and magnons may still be too strong. Classical spins order too low, which can hide that in the temperature.", "The remaining notes are on the crystal's structure and ground state.", "The ground state's moments on uranium are the spins alone, without the orbital moments that spin–orbit coupling brings. The real moments on uranium, and their order, may be quite different, or they may vanish.", "In our tests on UO₂, CeO₂ and CeF₃, the gap in r²SCAN+U was about 1 to 3 eV too narrow (against the measured gaps in Chen and Kaltsoyannis, J. Phys. Chem. C 126, 11426, 2022; Lukens et al., Chemical Science, 2023; and Itoh et al., Journal of Luminescence, 2009).", "With spin–orbit coupling a gap in r²SCAN+U is usually too narrow, so it needn't be nearer the real one than the gap without.", "r²SCAN+U can choose the wrong magnetic order, or give one to a crystal that really has none."], "caution": "Some of these results are doubtful; see the notes after them.", "values": {"curie_temperature_K": null}, "structure": {"cell": {"a": 8.762, "c": 22.82}, "sites": [["Rb", "3a", 0, 0, 0], ["Tl", "3a", 0, 0, 0.1956], ["Tl", "3a", 0, 0, 0.7095], ["U", "3a", 0, 0, 0.5118], ["I", "9b", 0.0478, 0.3497, 0.1036], ["I", "9b", 0.0586, 0.6812, 0.2655]], "relaxed_in": "r²SCAN+U (U = 1 eV on uranium)", "starting_structure": "a calculated one from the Alexandria database"}, "ground_state": {"method": "r²SCAN+U", "program": "dft", "energy_above_hull_meV_per_atom": 32, "magnetic_order": "ferromagnetic", "kind_of_order_is_decided_in_this_method": false}, "notes_on_the_results": {"notes": ["Because of the f moments of U, none of the figures below is given as a value.", "They are fitted to E = −Σ J e·e over pairs of unit vectors, so a positive J favours parallel spins. There are 2 couplings, out to 9.1 Å, which take in those of longer bonds. The fit misses the energies by 0.00 meV per spin, where those energies span 0.07 meV per spin. The spins are U 3.0 μB, by the orders' net moments. Spin–orbit coupling is left out, and the functional describes the f moments of U badly, so what follows may be far from the truth.", "The chief couplings in meV, each with the first atom's number of such neighbours: U–U +0.01 (6 at 8.76 Å), +0.01 (6 at 9.14 Å).", "All of one atom's couplings add up to: U +0.11 meV.", "In the model this order is stable against every small turn, so no spiral, canting or other order lies lower.", "In a classical Monte Carlo (UppASD) it orders at 0.34 K, against 0.42 K in mean field. The order's stiffness depends on distant couplings, which stand in for all longer ones, so the Monte Carlo's figure is rough. The Curie–Weiss temperature is +0.42 K for these classical spins.", "Magnons, by UppASD's linear spin-wave theory without anisotropy: their band is 0.10 meV wide, and the stiffness D of ħω = Dq² is 0.97 meV Å², the geometric mean of three principal values that run from 0.89 to 1.2. That is an exchange stiffness A of 0.00 pJ/m. But the long waves depend too much on distant couplings for that to be given as a value.", "The remaining notes are on the crystal's structure and ground state.", "The magnetic order is undecided, since the lowest states are too close to rank with confidence. The spins lie 8.8 Å or more apart and hardly couple, so they would be paramagnetic at all but the lowest temperatures.", "The gap depends on the order: in r²SCAN+U and on the same k-points, another state, with opposed spins and no net moment, has a gap that is 0.08 eV wider."]}, "run_times": {"this_property": ["r²SCAN+U single point, 10 runs (spin-polarised): from 42 s (20 atoms, 16 k-points) to 6.7 min (40 atoms, 6 k-points) on 16 vCPUs (Intel Xeon), summing to 30 min.", "UppASD, classical Heisenberg Monte Carlo temperature scan with the model's ground state and spin waves (1 spin and 6 couplings per cell, supercells of some thousands of spins): 24 s on 16 vCPUs (AMD EPYC).", "Together these used 8.2 vCPU-hours."]}}